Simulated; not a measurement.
{"formula": "ScAu2Al4", "space_group": "Pnma", "property": "Mössbauer parameters", "of": {"nucleus": "197Au"}, "method": {"name": "r²SCAN", "program": "dft", "known_error": "Those of linear gold(I) were 11 to 38% too small, and those of square-planar gold(III) up to 1.9 mm/s off, most of all where the measured one is near zero."}, "notes": ["Spin–orbit coupling is left out, which can move the gradients at and beside Au. In our tests it moved some heavy elements' by next to nothing, and Bi's in Bi₂Se₃ by over half.", "The line was fitted to shifts from −1.47 to +2.45 mm/s, so one outside that range may be further off."], "caution": "Some of these results are doubtful; see the notes after them.", "values": {"sites": {"Au1": {"isomer_shift_mm_per_s": null, "quadrupole_splitting_mm_per_s": 0.91, "Vzz_1e21_V_per_m2": 8.51, "asymmetry": 0.14, "Vzz_axis": "at 60° to its shortest bond (to Al)"}, "Au2": {"isomer_shift_mm_per_s": null, "quadrupole_splitting_mm_per_s": 0.63, "Vzz_1e21_V_per_m2": 5.97, "asymmetry": 0.06, "Vzz_axis": "at 32° to its shortest bond (to Al)"}}}, "structure": {"cell": {"a": 16.788, "b": 4.201, "c": 6.948}, "sites": [["Sc", "4c", 0.142, 0.25, 0.023], ["Au", "4c", 0.2169, 0.25, 0.551], ["Au", "4c", 0.4632, 0.25, 0.7493], ["Al", "4c", 0.0648, 0.25, 0.4702], ["Al", "4c", 0.3087, 0.25, 0.2511], ["Al", "4c", 0.3151, 0.25, 0.8403], ["Al", "4c", 0.4647, 0.25, 0.3747]], "relaxed_in": "r²SCAN", "starting_structure": "a calculated one from the Alexandria database"}, "ground_state": {"method": "r²SCAN", "program": "dft", "energy_above_hull_meV_per_atom": 22, "magnetic_order": "none"}, "notes_on_the_results": {"notes": ["The parameters are for atoms at rest. Velocities are for the γ ray of 77.3 keV. The splitting has the sign of eQVzz, for the ground level's tabulated quadrupole moment Q of +547 mb (Stone, IAEA, INDC(NDS)-0833, 2021). A site's number counts its element's sites in the structure's order.", "At Au1 the isomer shift comes out as +4.98 mm/s.", "At Au1, a coarser mesh of k-points changes the quadrupole splitting by 0.10 mm/s.", "At Au2 the isomer shift comes out as +5.03 mm/s.", "At Au2, a coarser mesh of k-points changes the quadrupole splitting by 0.07 mm/s.", "By Löwdin's projections in the DFT code, Au1's d orbitals hold 9.50 electrons, and dxy + dx²−y² − (dxz + dyz)/2 − dz² is 0.00, with z along the axis of Vzz; Au2's d orbitals hold 9.50 electrons, and dxy + dx²−y² − (dxz + dyz)/2 − dz² is 0.00, with z along the axis of Vzz. These counts move charge from anions to cations, so they compare only between sites with like neighbours, and to about 0.03 electron. A positive imbalance makes Vzz more positive, but uneven p orbitals, which aren't counted, often outweigh it.", "The isomer shift is against a source in Pt, from the density at the nucleus by a straight line that is fitted to the measured shifts of 12 sites. It misses those by nearly a fifth of their range, so the shift isn't given as a value."]}, "run_times": {"this_property": ["r²SCAN single point with electric field gradients (28 atoms, 192 k-points): 2.9 min on 4 vCPUs (Intel Xeon).", "r²SCAN single point with electric field gradients on a coarser k-mesh as a check (28 atoms, 112 k-points): 65 s on 4 vCPUs (Intel Xeon).", "r²SCAN single point (28 atoms, 180 k-points): 38 s on 16 vCPUs (Intel Xeon).", "Together these used 26 vCPU-minutes."]}}